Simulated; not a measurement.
{"formula": "SiC", "space_group": "F-43m", "property": "point defect", "of": {"defect": "Al on Si's site"}, "method": {"name": "DD-RSH-CAM supercell at one k-point, with the atoms relaxed from where r²SCAN left them after a search in PBEsol, and corrected for its size, with r²SCAN's changes of energy in a larger supercell of 144 atoms", "program": "VASP 6.6.1, with our DFT code for the band gap and the permittivities, and pydefect 0.10.1 for the correction", "known_error": "Four deep acceptors' levels were 0.4 to 1.2 eV deeper than measured; those tests had no larger supercell and no relaxation in the hybrid."}, "notes": ["Charges from +1 to −1 were calculated, in a supercell of 72 atoms whose images lie 9.7 Å apart. There, at one mean-value k-point, away from Γ, VASP relaxed six defect structures with PBEsol, and then, with r²SCAN, the best at each charge that the defect held. A relaxation stops, often at its first step in the second functional, once it is predicted to gain under 4 meV more in the first or 8 meV in the second, and that gain is counted. One that runs out of steps may have up to 50 meV left. The size correction (after Kumagai and Oba) uses a static permittivity of 9.8.", "Only the nearest neighbours are listed, so longer bonds may be left out.", "A shallow level's depth isn't the hybrid's own, since the model takes its mass and permittivity from the study in r²SCAN.", "The remaining notes are on the crystal's structure and ground state.", "The gap in r²SCAN is typically 20 to 30% too narrow, by our tests."], "caution": "Some of these results are doubtful; see the notes after them.", "values": {"host_band_gap_eV": 2.46, "stable_charges": [0, -1], "transition_levels": [{"charges": "0/-1", "above_valence_band_eV": 0.18, "below_conduction_band_eV": 2.28, "kind": "shallow acceptor"}]}, "measured": ["Measured on SiC (3C, F-43m): defect level above the valence band 260 meV (for Al, acceptor, approximate).", "Measured on SiC (3C, F-43m): defect level above the valence band 250 meV (for Al, 298 K, acceptor).", "Measured on SiC (3C, F-43m): defect level above the valence band 250 meV, or 0.25 eV (for Al, 298 K, acceptor).", "Measured on SiC (3C, F-43m): defect level above the valence band 269 meV (for Al, acceptor).", "Measured on SiC (3C, F-43m): defect level above the valence band 257 meV (for Al, 77 K, acceptor, Si site, free-to-bound luminescence)."], "structure": {"cell": {"a": 4.356}, "sites": [["Si", "4a", 0, 0, 0], ["C", "4c", 0.25, 0.25, 0.25]], "relaxed_in": "r²SCAN", "starting_structure": "a measured one from the Crystallography Open Database"}, "ground_state": {"method": "r²SCAN", "program": "our DFT code", "energy_above_hull_meV_per_atom": 0, "magnetic_order": "none"}, "notes_on_the_results": {"notes": ["VASP then relaxed the perfect cell and two of the defect's structures in DD-RSH-CAM, on the same lattice. The perfect cell's atoms hardly moved. The valence-band top is the perfect cell's highest level, moved by r²SCAN's step from its k-point to the true top, and the gap of 2.5 eV is DD-RSH-CAM's by our DFT code. DD-RSH-CAM's share of exact exchange falls from 100% at short range to 15% at long range, which is the inverse of the crystal's electronic permittivity, and is half way between at 0.3 Å.", "With r²SCAN, VASP also relaxed the states that are stable or nearly so in a larger supercell, of 144 atoms whose images lie 12.7 Å apart, and corrected them likewise. That changed their energies by −0.02 eV at −1. DD-RSH-CAM wasn't run in that cell, and its energies at those charges are given the same changes.", "As the Fermi level rises through the gap, the defect's charge goes from 0 to −1. (0/−1) is shallow: no deeper state of its hole was found, and a hydrogen-like model with a calculated band mass of 1.3 free-electron masses binds it by roughly 0.18 eV. No positive state was found to be stable in the gap.", "Counting from the valence-band top, the study from r²SCAN's energies, in HSE06's gap of 2.2 eV, has (0/−1) shallow, about 0.18 eV from the valence-band top by a hydrogen-like model.", "At a charge of −1, it has 4 C at 1.98 Å, where Si had 4 C at 1.89 Å.", "In DD-RSH-CAM some of the charge is in a band at a charge of 0, so that state is left out.", "The defect's own relaxation in DD-RSH-CAM gained 0.00 eV at −1.", "These further numbers aren't settled. A state at a charge of 0 isn't counted, since some of the charge is in a band. If it is counted, then by DD-RSH-CAM's own states, at 0 and −1, (0/−1) lies 0.53 eV above the valence-band top. The energy of so spread a hole depends on the cell. At its one k-point, the perfect crystal's highest filled level lies 0.10 eV below the valence-band top, and the hole gains up to 0.31 eV by exchange with itself.", "The remaining notes are on the crystal's structure and ground state.", "One structure of this formula that might lie lower, SiC (space group R3m, with 98 atoms in its primitive cell), went uncalculated, so the energy above the hull may be too low."]}, "run_times": {"this_property": ["Our DFT code, r²SCAN DFPT permittivity and Born charges with their ground state (2 atoms, 432 k-points, 432-point k-mesh for the density and further k-points of its own for the field's response): 5 s on 4 vCPUs (Intel Xeon Platinum 8488C).", "Our DFT code, RPA@r²SCAN dielectric matrix at one q-point with its ground state (2 atoms, 16 k-points, 186 empty bands, 150 eV screening cutoff): 2 s on 4 vCPUs (Intel Xeon).", "Our DFT code, DD-RSH-CAM single point (2 atoms, 432 k-points): 3 s on 16 vCPUs (AMD EPYC).", "Our DFT code, DD-RSH-CAM's screened stand-in single point with band energies (2 atoms, 432 k-points, bands at 1 k-point): 5 s on 16 vCPUs (AMD EPYC).", "Our DFT code, r²SCAN single point (2 atoms, 432 k-points): 3 s on 4 vCPUs (AMD EPYC).", "Our DFT code, HSE06 single point with band energies (2 atoms, 432 k-points, bands at 1 k-point): 4 s on 16 vCPUs (AMD EPYC).", "Our DFT code, r²SCAN single point with band energies (2 atoms, 10×10×10 k-mesh, bands at 4 k-points): 3 s on 4 vCPUs (AMD EPYC).", "Our DFT code, r²SCAN DFPT Γ-point phonons, permittivity and Born charges with their ground state (2 atoms, 432 k-points, 432-point k-mesh for the density and further k-points of its own for the field's response): 5 s on 4 vCPUs (AMD EPYC).", "pydefect, finite-size charge corrections, 8 runs: 2 to 3 s each on 4 vCPUs, summing to 17 s.", "Its runs, timed or not, include those on the perfect crystal, and the semilocal search for the defect's structures."]}}